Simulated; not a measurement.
{"formula": "Eu(ClO4)3", "space_group": "P6_3/m", "property": "Mössbauer parameters", "of": {"nucleus": "151Eu"}, "method": {"name": "r²SCAN", "program": "dft", "known_error": "In our tests its isomer shifts missed 26 measured ones by 1.3 mm/s on average, of a range of 14."}, "notes": ["The parameters are for atoms at rest. Velocities are for the γ ray of 21.54 keV. The coupling is eQVzz, for the ground level's tabulated quadrupole moment Q of +903 mb (Stone, IAEA, INDC(NDS)-0833, 2021).", "The isomer shift is against EuF₃, from the density at the nucleus by a straight line that is fitted to the measured shifts of 26 sites. It spreads the shifts of Eu(II) about half as widely again as they are measured. For Eu(III) it has held only in oxides and a fluoride. Beside Cl and Br, r²SCAN left that ion partly divalent, and its shift 4 mm/s too low. We haven't compared this nucleus's calculated couplings with measured ones.", "Spin–orbit coupling is left out, which can move the gradients at and beside Eu. In our tests it moved some heavy elements' by next to nothing, and Bi's in Bi₂Se₃ by over half.", "The gradients are those of the magnetic state, whose order, uneven filling of the orbitals or slight distortion can give a site a gradient or an asymmetry that the structure's symmetry forbids.", "The remaining notes are on the crystal's structure and ground state.", "r²SCAN puts Eu's filled 4f levels too high, which narrows the gap of a compound of divalent Eu or closes it, and its volume can be 5% too small. It also binds trivalent Eu too weakly, by about 0.6 eV for each Eu atom beyond its usual error, in our test against measurement.", "Beside the open 4f shell of trivalent Ce, Eu or Yb, the gap in r²SCAN usually opens at the 4f levels, and was 4 to 8 times too narrow in our tests on five oxides.", "r²SCAN can choose the wrong magnetic order, or give one to a crystal that really has none."], "caution": "The crystal's structure or ground state is in some doubt; see the notes after the results.", "values": {"sites": {"Eu": {"isomer_shift_mm_per_s": -1.6, "quadrupole_coupling_mm_per_s": null}}}, "structure": {"cell": {"a": 9.317, "c": 5.79}, "sites": [["Eu", "2c", "1/3", "2/3", 0.25], ["Cl", "6h", 0.3876, 0.0945, 0.25], ["O", "6h", 0.0241, 0.4696, 0.25], ["O", "6h", 0.2134, 0.0176, 0.25], ["O", "12i", 0.2007, 0.7451, 0.5476]], "relaxed_in": "r²SCAN", "starting_structure": "a measured one from the Crystallography Open Database"}, "ground_state": {"method": "r²SCAN", "program": "dft", "energy_above_hull_meV_per_atom": 124, "magnetic_order": "ferromagnetic", "kind_of_order_is_decided_in_this_method": false}, "notes_on_the_results": {"notes": ["At Eu the calculation gives a quadrupole coupling eQVzz of −5.80 mm/s, from Vzz = −4.61 along c and η = 0.85, with Vzz in 10²¹ V/m².", "No quadrupole coupling is given as a value, since the f shell isn't half full, and this calculation can't be relied on for which of its orbitals are filled.", "No hyperfine field is given, since in our tests at Eu and Gd its contact part was 3 to 8 times the whole measured field.", "The remaining notes are on the crystal's structure and ground state.", "Learned potentials relaxed some other structures of this formula and put them higher, and DFT didn't calculate them, so one may still be lower.", "Its Eu has a moment of about 6 μB, which marks it as trivalent, or nearly so. The real trivalent ion has no moment in its ground state, since its orbital moment, which is left out here, cancels its spin. r²SCAN also puts its one empty majority-spin 4f level at or just above the Fermi level, which closes any real gap or makes it far too narrow.", "The magnetic order is undecided, since the lowest states are too close to rank with confidence.", "A distortion to a lower symmetry shifts atoms by up to 0.02 Å, which is averaged out in the structure that is given."]}, "run_times": {"this_property": ["r²SCAN single point with electric field gradients (32 atoms, 96 k-points, spin-polarised): 1.9 min on 16 vCPUs (AMD EPYC)."]}}